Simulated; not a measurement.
{"formula": "C6H16Br4N2Pb", "space_group": "P2_1/c", "property": "refractive index and optical absorption", "method": {"name": "r²SCAN+rVV10 by independent particles, moved to HSE06's gap, without excitons, local fields, phonons or spin–orbit coupling", "program": "dft", "known_error": "In our tests on 54 crystals with direct gaps over 1.2 eV, it missed the refractive index measured below the gap by 3% on average, while Abbe numbers were about a quarter too high, and absorption near the edge was often only half the measured."}, "notes": ["Local fields would lower the index and the absorption most for light polarised perpendicular to its layers. In our tests on four layered semiconductors, that index less the one within the layers was 0.2 to 0.6 too high, so a large birefringence may be half the real one, and a small one many times too small or of the wrong sign. If p, d or f levels of Pb form a band edge, spin–orbit coupling mixes them, which can shrink the spread between polarisations.", "The onsets share the error of HSE06's gap. In our tests on ten halides of Tl or Pb, HSE06 without spin–orbit coupling missed the measured gap by 0.3 eV on average, either way.", "If this is a halide perovskite, its gap with the coupling is far too narrow: in our tests by 0.5 eV with germanium, and in static cubic cells by 1.1 to 2.1 with tin and 1.5 with lead.", "Coordinates of k are in the reciprocal axes of the conventional cell.", "The remaining notes are on the crystal's structure and ground state.", "Without spin–orbit coupling, the gap in r²SCAN+rVV10 of a halide of Tl or Pb is typically about 10% too narrow.", "With spin–orbit coupling a gap in r²SCAN+rVV10 is usually too narrow, so it needn't be nearer the real one than the gap without."], "caution": "Some of these results are doubtful; see the notes after them.", "structure": {"cell": {"a": 12.069, "b": 7.738, "c": 8.389, "beta": 105.53}, "sites": [["N", "4e", 0.2146, 0.0053, 0.6688], ["H", "4e", 0.1426, 0.5479, 0.0897], ["H", "4e", 0.2023, 0.4792, 0.2853], ["H", "4e", 0.2245, 0.1288, 0.6259], ["H", "4e", 0.3055, 0.732, 0.2195], ["H", "4e", 0.3503, 0.0245, 0.4593], ["H", "4e", 0.4185, 0.6864, 0.0113], ["H", "4e", 0.4297, 0.1235, 0.7529], ["H", "4e", 0.5022, 0.5836, 0.3087], ["Pb", "2a", 0, 0, 0], ["C", "4e", 0.3164, 0.6021, 0.1785], ["C", "4e", 0.3817, 0.5731, 0.0531], ["C", "4e", 0.4305, 0.5143, 0.2295], ["Br", "4e", 0.0513, 0.6837, 0.827], ["Br", "4e", 0.2512, 0.0879, 0.0683]], "relaxed_in": "r²SCAN+rVV10", "starting_structure": "a measured one from the Crystallography Open Database"}, "values": {"refractive_index_at_long_wavelengths": 1.82, "electronic_permittivity": 3.3, "refractive_index_at_589_nm": 1.88, "refractive_index_at_589_nm_by_polarisation": {"nearly perpendicular to the bc plane": 1.85, "along b": 1.88, "at 3° from c": 1.91}, "birefringence_at_long_wavelengths": 0.045, "birefringence_at_589_nm": 0.062, "abbe_number": 17, "onset_of_direct_absorption_at_1_per_μm_eV": 3.31, "onset_above_band_gap_eV": 0.0, "onset_of_direct_absorption_at_10_per_μm_eV": 4.12, "direct_absorption_at_589_nm_per_μm": 0, "efficiency_of_an_ideal_solar_cell_0.5_μm_thick_by_direct_absorption_percent": 2.1}, "ground_state": {"method": "r²SCAN+rVV10", "program": "dft", "energy_above_hull_meV_per_atom": 137, "magnetic_order": "none"}, "notes_on_the_results": {"notes": ["Every transition is moved up by 0.37 eV, which makes the least direct gap 3.31 eV, as in HSE06. That is also its band gap.", "The transition across r²SCAN+rVV10's least direct gap, at the zone-boundary point k = (0.5, 0, 0), is allowed: its Kane energy 2|p|²/m is 2.25 eV, as a mean over polarisations.", "Some polarisation reaches 1 per μm at 3.31 eV, and at 4.25 eV all of them do, a spread of 0.94 eV. The first polarisation lies along b and the last perpendicular to the bc plane, 90° apart.", "Up to 10 eV, the mean ε₂, smoothed, has peaks of 1.4 at 4.3 eV, 4.2 at 5.3 eV, 3.4 at 6.0 eV and 3.1 at 8.8 eV.", "Spin–orbit coupling, which is left out, narrows the least direct gap by 0.76 eV, and may move the onsets by as much. The Abbe number would be lower, with the edge so near to blue light. A solar cell's efficiency could be far from this one."]}, "run_times": {"this_property": ["HSE06 single point with band energies (58 atoms, 12 k-points, bands at 3 k-points): 32 s on 32 vCPUs (AMD EPYC).", "r²SCAN+rVV10 single point with independent-particle optics, 2 runs (58 atoms, 24 k-points): 27 s (1 k-point for the optics, 88 empty bands) and 10 min (165 empty bands) on 16 vCPUs (AMD EPYC).", "Together these used 3.1 vCPU-hours."]}}